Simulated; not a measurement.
{"formula": "Y2CoB10", "space_group": "Pbam", "property": "surface energy and work function", "of": {"face": "(1 0 0)", "terminations": ["half a plane of YB2, with B at 0.22 Å beneath it as cut", "half a plane of YB2, with YB2 at 0.56 Å beneath it as cut"]}, "method": {"name": "r²SCAN on a slab", "program": "dft", "known_error": "In our r²SCAN tests, work functions were 0.2 eV too low on average and up to 0.7 (37 faces of 16 crystals), and five elements' mean surface energies within 21% of measurement; compounds' are untested."}, "notes": ["The slab has no spin, so any moment that Co would take up at the face is left out.", "The surface stress is rough: in our test on one face of a metal, it went from 0.8 to 1.9 N/m with the mesh and the thickness.", "The cut leaves half of one plane on each side, and a face that ends in a whole plane can have very different values.", "The cut breaks 43.7 Y–B (2.82 to 3.03 Å), 19.7 B–B (1.73 to 1.76 Å), 6.6 Co–B (2.08 to 2.10 Å), 6.6 Y–Co (3.03 Å) and 1.1 Y–Y (3.68 Å) bonds per nm², for the two new faces together.", "The slab's two sides differ, so its energy and stress are their means, and any pair of numbers is in the order of the terminations.", "The slab is bare and stoichiometric. A learned potential (PET-OMat) chose its cut and starting positions, from which r²SCAN relaxed it, with its middle held. A reconstruction may have been missed, and no other thickness was tried."], "values": {"mean_surface_energy_J_per_m2": 2.54, "work_function_eV": [4.64, 3.4], "mean_tensile_surface_stress_averaged_over_directions_N_per_m": 1.5, "outer_atoms_move_out_from_slab_middle_A": [{"B": -0.17, "Y": -0.33}, {"B": -0.11, "Y": -0.27}]}, "structure": {"cell": {"a": 5.533, "b": 11.05, "c": 4.138}, "sites": [["Y", "4g", 0.2001, 0.367, 0], ["Co", "2b", 0, 0, 0.5], ["B", "4h", 0.0286, 0.1857, 0.5], ["B", "4h", 0.1284, 0.5399, 0.5], ["B", "4h", 0.1595, 0.6981, 0.5], ["B", "8i", 0.1995, 0.1128, 0.2004]], "relaxed_in": "r²SCAN", "starting_structure": "a calculated one from the Alexandria database", "slab": {"atoms": 104, "thickness_A": 11.1, "surface_cell": {"a": 8.28, "b": 11.05, "gamma": 90.0}}}, "ground_state": {"method": "r²SCAN", "program": "dft", "energy_above_hull_meV_per_atom": 0, "magnetic_order": "none"}, "notes_on_the_results": {"notes": ["Another cut of this face gives 2.74 J/m², as the mean of its two sides."]}, "run_times": {"this_property": ["The learned potential PET-OMat, first guess at the structure, which DFT may not use (26 atoms): 10 s on 4 vCPUs (AMD EPYC).", "The learned potential PET-OMat, screening and relaxations of candidate slabs, 4 runs: from 65 s (at most 112 atoms, 1 face) to 5.6 min (at most 112 atoms, 12 faces) on 16 vCPUs, summing to 14 min.", "r²SCAN relaxation in a fixed cell, 6 runs (cell with vacuum): from 17 s (26 atoms, 63 k-points, 6 steps) to 3.6 min (130 atoms, 16 k-points, 7 steps) on 16 vCPUs (Intel Xeon), summing to 8.8 min.", "r²SCAN single point, 10 runs: from 23 s (26 atoms, 140 k-points, cell with vacuum) to 3.2 min (104 atoms, 35 k-points, cell with vacuum) on 16 vCPUs, summing to 15 min.", "Together these used 10 vCPU-hours.", "These runs were for 6 cuts of its faces together."]}}